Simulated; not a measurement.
{"what": "Modifying a surface, as before an etch: added N, on bare Ru(0001)", "coverage": "3 N atoms in the cell, which is 4.0 per nm², or 1/4 for each (1×1) cell of the unreconstructed face", "series": "The coverage changes, through 1, 3, 4, 6, 9 and 12 in the cell.", "method": "Plane-wave PAW DFT in our DFT code, with a smooth cutoff centred on 570 eV, a shifted 4×4 mesh, a dipole correction, and Gaussian smearing of 0.2 eV, extrapolated to zero. Slabs and gases were relaxed in r²SCAN+rVV10. RPBE and rev-vdW-DF2 are single points on the r²SCAN+rVV10 structures and lattice, and of those only rev-vdW-DF2 has dispersion. The cell keeps the untreated lattice, so a modified layer can be strained. Energies have no zero-point, thermal or spin–orbit terms, and none is a barrier. Each slab's energy had a search for lower electronic states, spin-polarised ones included. Each gas is the lowest of a few shapes, in each functional's own lowest spin, which needn't be the measured ground state.", "starting_surface": "Ru₆₀, over 75.6 Å². The slab was cut from the bulk crystal, with 5 atomic layers. The lowest 2 are held at the bulk's places.", "search": "Basin hopping with short anneals, on the learned potentials PET-MAD-XS and PET-MAD-S (1.6), which have no spin, tried 8,066 structures, with the added atoms on the surface, in its bonds and beneath it. The lowest structures with other added elements were also tried here, first on a learned potential. The surface's own atoms could move, but none was added or lost. A structure didn't count if a molecule had come off, if two like added atoms had bonded, if one lay among the held atoms, or if it stood over 6 Å above the starting top. DFT calculated 14 of them and relaxed 3, with PET-MAD-S choosing the optimiser's steps. DFT ranked them without spin, apart from the few that had a search for lower states. The lowest in this cell needn't be the real surface's form, nor one that it can reach.", "known_errors": "This kind's check against measurements passed for structures, and missed for energies and levels. In r²SCAN+rVV10, 25 bond lengths of adatoms on metals, Si and Ge were off by a mean 1.3% (0.03 Å), and the commonest site was right in all 30 layers, though for I on Ni(100) the lowest structure was a rebuilt one, and not the measured overlayer. It overbound H, O, Cl and I on metals by a mean 12% of the bond to the free atom (0.41 eV in 14 cases, against a mark of 8%), and by 28% in the four with a halogen. On those 14, rev-vdW-DF2 erred by 12% and RPBE by 5%. They take the lowest calculated coverage, which can be below the measured one. In r²SCAN+rVV10, eight changes of a work function, ionisation energy or electron affinity were off by a mean 38% (0.51 eV, against a mark of 25%), and 11 of 12 measured signs were right. The largest error was 87% (2.6 eV), for O on diamond, where the search found a rebuilt layer that the real surface needn't have. Against nine measured enthalpies of reactions among main-group gases, the bare electronic energies were off by a mean 2% (0.16 eV) in r²SCAN+rVV10, 8% in RPBE, 5% in rev-vdW-DF2 and 2% in HSE06. Against four of tungsten's fluorides, which also lack spin–orbit coupling, r²SCAN+rVV10 overbound by a mean 7% (0.9 eV). Removal energies haven't been checked against measurements, and aren't etch rates. They can jump by several eV between coverages, with how well the hole heals. Of about 1,600 whose remaining atoms another calculation also reached, a fifth were over 10% lower with the rest in its lowest known form. RPBE's removal energies can be far below the others'. In one test each on Si, TiN and HfO₂, relaxing the slabs in RPBE at its own volume raised them by 1, 5 and 19% (up to 0.65 eV), which closed under a fifth of that difference. A second search, twice as hard and from another seed, ended over 0.05 eV a cell above or below the first in 3 of 78 plain overlayers, and in 33 of 76 rebuilt layers. Those 33 differed by a median 3% of the mean reaction energy (0.04 eV), and four by over 10%. On the same structures and one k-point, VASP differed from our DFT code by a mean 0.7% in both 173 reaction energies (0.01 eV) and 100 removal energies (0.03 eV). We relaxed two coverages of N on this face again in r²SCAN+rVV10, on a slab with two more free layers. That raised their mean energies from N₂ by 7 and 18% (0.10 and 0.03 eV), and moved their changes of the work function by under 10%.", "lowest_structure_in_r²SCAN+rVV10": "The added atoms lie on the surface, and break none of its back bonds.", "reaction_energies_eV (negative is downhill)": [{"reaction": "1/2 N₂(g) → N(surface)", "mean_from_the_starting_surface": {"r²SCAN+rVV10": -1.24, "RPBE": -0.63, "rev-vdW-DF2": -1.1}, "methods_on_its_sign": "they agree", "mean_from_1_to_3_in_the_cell": {"r²SCAN+rVV10": -1.15, "RPBE": -0.55, "rev-vdW-DF2": -1.02}}, {"reaction": "N(g) → N(surface)", "mean_from_the_starting_surface": {"r²SCAN+rVV10": -6.04, "RPBE": -5.69, "rev-vdW-DF2": -6.26}, "methods_on_its_sign": "they agree"}, {"reaction": "NH₃(g) → N(surface) + 3/2 H₂(g)", "mean_from_the_starting_surface": {"r²SCAN+rVV10": -0.25, "RPBE": 0.18, "rev-vdW-DF2": -0.26}, "methods_on_its_sign": "they disagree, though the two with dispersion agree"}], "taking_off_an_atom": {"about": "The energy to take one atom of the surface into the gas, alone or with ligands from within 5 Å. PET-MAD-S ranked up to 12 unlike atoms that have enough within that reach, mostly with only their own and the nearest others, and DFT relaxed what the easiest of those left behind. That had no further search, so each value is an upper bound on its reaction's energy in this cell. A lone atom was taken from a modified site. Bonds and moves are net changes, since a like atom can drop into the hole. Only these products were tried.", "from_this_surface": [{"leaves_as": "Ru(g)", "its_unpaired_electrons_in_r²SCAN+rVV10": 4, "energy_eV": {"r²SCAN+rVV10": 8.99, "RPBE": 7.86, "rev-vdW-DF2": 9.31}, "methods_on_the_sign": "they agree", "bonds_cut": {"Ru–Ru": 9, "Ru–N": 1}, "atoms_tried": 1, "largest_move_of_the_rest_Å": 0.61}], "from_the_starting_surface": [{"leaves_as": "Ru(g)", "its_unpaired_electrons_in_r²SCAN+rVV10": 4, "energy_eV": {"r²SCAN+rVV10": 8.33, "RPBE": 7.4, "rev-vdW-DF2": 8.71}, "methods_on_the_sign": "they agree", "bonds_cut": {"Ru–Ru": 9}, "atoms_tried": 1, "largest_move_of_the_rest_Å": 0.05}]}, "the_modified_layer": {"about": "All in r²SCAN+rVV10, as means over each group. For the surface's own atoms, two numbers are the values before and after the modification. Bonds are judged by distance. A back bond joins two of the starting surface's atoms, other than H and terminal groups, and counts as broken once it's 25% longer or another atom has gone into it. ICOHP (more negative for a stronger covalent bond, and not a bond energy) and the bond order ICOBI come from our DFT code's own, still provisional projection, and compare only between bonds of the same elements. Bader's charges are left out where their basins are in doubt. Löwdin's depend on the projection, and show only trends.", "added_atoms": [{"atoms": "3 N, bonded to 3 Ru, in an hcp hollow", "height_over_those_Å": 1.02, "Bader_charge_e": -0.92, "Löwdin_charge_e": -0.64, "N–Ru": {"length_Å": 1.924, "ICOHP_eV": -5.02, "ICOBI": 0.74}}], "lowest_and_highest_added_atom_over_the_starting_top_Å": [1.08, 1.08], "mean_distance_to_the_nearest_like_added_atom_Å": {"N": 5.39}, "the_surface's_atoms": [{"atoms": "9 Ru, bonded to 1 N of the added atoms", "rise_Å": 0.06, "Bader_charge_e": [-0.06, 0.25], "change_of_Löwdin_charge_e": 0.21, "back_bonds_an_atom": {"before": 9.0, "kept": 9.0}, "kept_back_bonds": {"to": "Ru", "length_Å": [2.656, 2.673], "ICOHP_eV": [-1.57, -1.43], "ICOBI": [0.358, 0.313]}}], "broken_back_bonds_in_the_cell": 0}, "levels_eV": {"work_function_before_and_after": {"r²SCAN+rVV10": [5.08, 5.4], "RPBE": [4.8, 5.12], "rev-vdW-DF2": [5.23, 5.55]}, "its_change": {"r²SCAN+rVV10": 0.32, "RPBE": 0.33, "rev-vdW-DF2": 0.31}}, "other_structures": {"others_that_r²SCAN+rVV10_relaxed_to_within_0.01_to_0.2_eV_a_cell": 1, "some_with_other_sites_or_bonds (which needn't be the next lowest)": [{"r²SCAN+rVV10_energy_above_this_one_eV_a_cell": 1.23, "added_atoms": "3 N bonded to 3 Ru. Broken bonds of the surface's own: 24. New ones: 24."}]}, "structure": {"about": "Relaxed in r²SCAN+rVV10, in Cartesian Å, and without its 36 deepest atoms.", "cell": [[9.343, 0.0, 0.0], [-4.671, 8.091, 0.0], [0.0, 0.0, 28.0]], "added": ["N 1.56 0.00 11.53", "N 1.56 5.40 11.53", "N 6.23 2.70 11.53"], "others": ["Ru 0.74 3.98 10.51", "Ru 5.41 1.29 10.51", "Ru 5.41 6.68 10.51", "Ru -1.48 8.09 10.51", "Ru 3.19 5.39 10.51", "Ru -1.48 2.70 10.51", "Ru 0.74 1.41 10.51", "Ru 0.74 6.81 10.51", "Ru 5.41 4.11 10.51", "Ru -1.56 5.39 10.43", "Ru 3.11 2.70 10.43", "Ru 3.11 8.09 10.43", "Ru -0.78 6.75 8.42", "Ru 3.90 4.05 8.42", "Ru -0.78 1.35 8.42", "Ru -0.78 4.04 8.42", "Ru 3.90 1.34 8.42", "Ru 3.90 6.74 8.42", "Ru 1.55 2.70 8.42", "Ru 1.55 8.09 8.42", "Ru 6.22 5.39 8.42", "Ru -3.11 8.09 8.35", "Ru 1.56 5.39 8.35", "Ru 6.23 2.70 8.35"]}, "second_search": {"method": "A random sample of series was searched again, twice as hard and from another seed, with the same DFT. The rest of this record is the first search's.", "lowest_structure_in_r²SCAN+rVV10": "The added atoms lie on the surface, and break none of its back bonds.", "mean_energy_of 1/2 N₂(g) → N(surface), eV": {"r²SCAN+rVV10": -1.24, "RPBE": -0.63, "rev-vdW-DF2": -1.1}, "change_of_the_work_function_eV": {"r²SCAN+rVV10": 0.32, "RPBE": 0.33, "rev-vdW-DF2": 0.31}}, "run_times": ["r²SCAN+rVV10 relaxation of the starting surface in our DFT code, with other functionals' single points (60 atoms): 1,466 s on 16 vCPUs (AMD EPYC).", "r²SCAN+rVV10 relaxations of a gas in our DFT code, with other functionals' single points, 5 runs (1 to 4 atoms): 29 to 407 s each on 8 vCPUs (AMD EPYC, Intel Xeon).", "relaxations with the treatment undone, on the learned potential PET-MAD-S (1.6): 31 s on 32 vCPUs (Intel Xeon).", "r²SCAN+rVV10 relaxations of the surfaces that products leave behind, in our DFT code, with other functionals' single points, 2 runs (59 to 62 atoms): 719 to 1,274 s each on 32 vCPUs (AMD EPYC).", "basin hopping on the learned potentials PET-MAD-XS and PET-MAD-S (1.6), 4 runs (63 atoms): 587 to 1,846 s each on 16 vCPUs (AMD EPYC).", "r²SCAN+rVV10 relaxations of a coverage's candidates in our DFT code, with other functionals' single points, 2 runs (63 atoms): 2,690 to 2,876 s each on 32 vCPUs (AMD EPYC, Intel Xeon).", "relaxations with a learned potential, and not DFT (63 atoms): 1 s on one shared H100."]}